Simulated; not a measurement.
{"formula": "FeNi2Rh", "space_group": "P4/mmm", "property": "surface energy and work function", "of": {"face": "(1 0 0)", "terminations": ["FeNi, with NiRh at 1.80 Å beneath it as cut", "NiRh, with FeNi at 1.80 Å beneath it as cut"]}, "method": {"name": "r²SCAN on a slab", "program": "dft", "known_error": "In our r²SCAN tests on four faces of Fe and Ni, work functions were 0.25 to 1.0 eV too low, and Fe's mean surface energy matched measurement; other magnets' are untested."}, "notes": ["The slab was started in the crystal's magnetic order, and no other was tried at the face.", "The surface stress is rough: in our test on one face of a metal, it went from 0.8 to 1.9 N/m with the mesh and the thickness.", "The moments are sizes, for each element's outermost atoms, however deep those lie. Each is within a sphere whose radius is about 0.4 of its atom's shortest bond, so a change in that bond at the face changes the value by that alone.", "The cut breaks 15.1 Fe–Ni (2.57 Å), 15.1 Fe–Rh (2.54 Å), 15.1 Ni–Ni (2.54 Å) and 15.1 Ni–Rh (2.57 Å) bonds per nm², for the two new faces together.", "The slab's two sides differ, so its energy and stress are their means, and any pair of numbers is in the order of the terminations.", "The slab is bare and stoichiometric. A learned potential (PET-OMat) chose its cut and starting positions, from which r²SCAN relaxed it, with its middle held. A reconstruction may have been missed, and no other thickness was tried.", "The remaining notes are on the crystal's structure and ground state.", "r²SCAN can give a metal moments that are too large, or that the real one lacks, and can choose the wrong order."], "caution": "The crystal's structure or ground state is in some doubt; see the notes after the results.", "structure": {"cell": {"a": 3.595, "c": 3.676}, "sites": [["Fe", "1a", 0, 0, 0], ["Ni", "2e", 0, 0.5, 0.5], ["Rh", "1c", 0.5, 0.5, 0]], "relaxed_in": "r²SCAN", "starting_structure": "a calculated one from the Alexandria database", "slab": {"atoms": 12, "thickness_A": 10.8, "surface_cell": {"a": 3.6, "b": 3.68, "gamma": 90.0}}}, "values": {"mean_surface_energy_J_per_m2": 2.54, "work_function_eV": [4.59, 4.68], "mean_tensile_surface_stress_averaged_over_directions_N_per_m": 2.5, "outer_atoms_move_out_from_slab_middle_A": [{"Fe": -0.04, "Ni": -0.07}, {"Ni": -0.14, "Rh": 0.02}], "moment_within_spheres_of_topmost_atoms_μB": [{"Fe": 3.34, "Ni": 0.86, "Rh": 0.79}, {"Fe": 3.27, "Ni": 0.99, "Rh": 0.96}], "their_moment_within_spheres_in_the_crystal_μB": [{"Fe": 3.27, "Ni": 0.88, "Rh": 0.78}, {"Fe": 3.27, "Ni": 0.88, "Rh": 0.78}]}, "ground_state": {"method": "r²SCAN", "program": "dft", "energy_above_hull_meV_per_atom": 0, "magnetic_order": "ferromagnetic"}, "notes_on_the_results": {"notes": ["The remaining notes are on the crystal's structure and ground state.", "The ground state leaves out spin–orbit coupling, which is strong on Rh, and can change or remove the moments, and with them the order and any gap."]}, "run_times": {"this_property": ["The learned potential PET-OMat, first guess at the structure, which DFT may not use (4 atoms): 7 s on 4 vCPUs (AMD EPYC).", "The learned potential PET-OMat, screening and relaxations of candidate slabs, 3 runs (at most 96 atoms): from 17 s (1 face) to 67 s (13 faces) on 16 vCPUs, summing to 1.7 min.", "r²SCAN relaxation in a fixed cell, 3 runs (spin-polarised, cell with vacuum): from 26 s (12 atoms, 121 k-points, 5 steps) to 43 s (20 atoms, 64 k-points, 4 steps) on 16 vCPUs (Intel Xeon), summing to 1.8 min.", "r²SCAN single point, 3 runs (spin-polarised, cell with vacuum): from 21 s (12 atoms, 256 k-points) to 88 s (12 atoms, 240 k-points) on 16 vCPUs, summing to 2.6 min.", "r²SCAN single point, 3 runs (4 atoms, spin-polarised): from 32 s (4,608 k-points) to 2.1 min (3,751 k-points) on 4 vCPUs (AMD EPYC), summing to 3.5 min.", "Together these used 1.9 vCPU-hours.", "These runs were for 3 cuts of its faces together."]}}